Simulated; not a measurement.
{"formula": "Ca2SnO4", "space_group": "Pccn", "property": "lattice thermal conductivity", "of": {"temperature_K": 300}, "method": {"name": "harmonic phonons by finite displacements in r²SCAN", "program": "Our DFT code for the forces and phonopy 4.13 for the interpolation, with our own scripts for the force constants and sums", "known_error": "In our tests of r²SCAN, 11 of 136 crystals with a measured structure had an imaginary mode, and in 7 crystals whose lowest mode was at 20i to 73i cm⁻¹, VASP's lay within 9 cm⁻¹ of it."}, "notes": ["The values leave out spin–orbit coupling.", "The remaining notes are on the crystal's structure and ground state.", "The gap in r²SCAN is typically 20 to 30% too narrow, by our tests."], "caution": "Some of these results are doubtful; see the notes after them.", "structure": {"cell": {"a": 5.702, "b": 5.728, "c": 11.631}, "sites": [["Ca", "8e", 0.0282, 0.0189, 0.3499], ["Sn", "4a", 0, 0, 0], ["O", "4c", 0.25, 0.25, 0.0458], ["O", "4d", 0.25, 0.75, 0.4855], ["O", "8e", 0.0504, 0.0766, 0.8307]], "relaxed_in": "r²SCAN", "starting_structure": "a guess, made by putting other elements into another crystal's structure, and relaxing or resizing it with learned potentials"}, "values": {"conductivity_W_per_m_K": null}, "ground_state": {"method": "r²SCAN", "program": "our DFT code", "energy_above_hull_meV_per_atom": 74, "magnetic_order": "none"}, "notes_on_the_results": {"notes": ["No conductivity was calculated, since the Boltzmann equation needs every phonon to be real.", "There are imaginary modes at 2 of the 8 wavevectors that were calculated. The lowest calculated mode is 109i cm⁻¹ at Γ. It has 92% of its kinetic energy on O. O moves furthest. So the crystal would distort at 0 K, unless zero-point motion prevents it. Heat can make such a structure stable, which harmonic phonons can't show.", "The remaining notes are on the crystal's structure and ground state.", "The crystal lies 74 meV per atom above another structure of this formula, a measured one (COD 1529022) in space group Pbam."]}, "run_times": {"this_property": ["Our DFT code, r²SCAN single point (28 atoms, 32 k-points): 41 s on 4 vCPUs (Intel Xeon).", "Our DFT code, r²SCAN single point, 105 runs: from 9 s (28 atoms, 32 k-points) to 51 s (56 atoms, 16 k-points) on 16 vCPUs (Intel Xeon), summing to 44 min.", "Our DFT code, r²SCAN DFPT permittivity and Born charges with their ground state (28 atoms, 24 k-points, further k-points of its own for the field's response): 36 s on 16 vCPUs (Intel Xeon).", "phonopy, phonon spectrum and thermal properties from given force constants (28 atoms): 6 s on 4 vCPUs (AMD EPYC).", "phonopy, phonon density of states from given force constants (28 atoms): 3 s on 4 vCPUs (AMD EPYC).", "Together these used 12 vCPU-hours."]}}